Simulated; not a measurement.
{"formula": "PdSeF6", "space_group": "R-3", "property": "refractive index and optical absorption", "method": {"name": "r²SCAN by independent particles, moved to HSE06's gap, without excitons, local fields, phonons or spin–orbit coupling", "program": "dft", "known_error": "We have no test on magnets, and in our tests on 54 other crystals with direct gaps over 1.2 eV, it missed the refractive index measured below the gap by 3% on average."}, "notes": ["In a magnet one shift for all transitions is crude, and those within an ion's own shell, which colour many such crystals, are missing. Its magnetic order, with its orbitals, has less symmetry than the given structure, and so adds to any difference between polarisations. Domains, or warmth, would average that part out.", "The onsets share the error of HSE06's gap. In our one test on a magnet of a 4d or 5d metal HSE06's gap was about 2 eV wider than the measured one, and in 44 magnetic insulators of 3d metals it missed by 0.7 eV on average.", "The remaining notes are on the crystal's structure and ground state.", "r²SCAN can choose the wrong magnetic order, or give one to a crystal that really has none."], "caution": "Some of these results are doubtful; see the notes after them.", "values": {"refractive_index_at_long_wavelengths": 1.91, "electronic_permittivity": 3.65, "refractive_index_at_589_nm": 2.04, "refractive_index_at_589_nm_by_polarisation": {"across c": 2.02, "along c": 2.08}, "birefringence_at_long_wavelengths": 0.056, "birefringence_at_589_nm": 0.068, "abbe_number": 7.1, "onset_of_direct_absorption_at_1_per_μm_eV": 2.97, "onset_above_band_gap_eV": 0.03, "onset_of_direct_absorption_at_10_per_μm_eV": 3.11, "direct_absorption_at_589_nm_per_μm": 0, "efficiency_of_an_ideal_solar_cell_0.5_μm_thick_by_direct_absorption_percent": 4.9}, "structure": {"cell": {"a": 5.18, "c": 14.426}, "sites": [["Pd", "3a", 0, 0, 0], ["Se", "3b", 0, 0, 0.5], ["F", "18f", 0.0135, 0.3106, 0.5782]], "relaxed_in": "r²SCAN", "starting_structure": "a calculated one from the Alexandria database"}, "ground_state": {"method": "r²SCAN", "program": "dft", "energy_above_hull_meV_per_atom": 121, "magnetic_order": "antiferromagnetic"}, "notes_on_the_results": {"notes": ["Every transition is moved up by 1.36 eV, which makes the least direct gap 2.95 eV, as in HSE06. That is also its band gap, to within 0.02 eV.", "The transition across r²SCAN's least direct gap is weak: its Kane energy 2|p|²/m is 0.37 eV, as a mean over polarisations (0.55 across c and 0.00 along c). The first transition at that point whose mean Kane energy is 1 eV or more lies 2.76 eV higher.", "Some polarisation reaches 1 per μm at 2.95 eV, and at 3.10 eV all of them do, a spread of 0.15 eV. By axis, it is first reached at 2.96 eV across c and 3.05 eV along c.", "Up to 10 eV, the mean ε₂, smoothed by 0.1 eV, has peaks of 5.6 at 3.4 eV, 5.5 at 6.5 eV and 1.9 at 9.6 eV.", "Sunlight (AM1.5G) offers 2.2 mA/cm² above the band gap of 2.94 eV, of which a film 500 nm thick on a mirror, with no reflection at its front, absorbs 2.0. With only the radiative loss of a perfect absorber with that gap, a film's efficiency would be 4.9%.", "The order of its spins splits polarisations that the given structure makes alike, so the spread of the onsets is unsure, and the birefringence may owe something to that order.", "The remaining notes are on the crystal's structure and ground state.", "In its magnetic order, a distortion strains the crystal by up to 0.3%, which is averaged out in the structure that is given.", "Without a U, the gap in r²SCAN of a compound with moments on an open d shell can be several times too narrow."]}, "run_times": {"this_property": ["HSE06 single point with band energies (16 atoms, 32 k-points, bands at 1 k-point, spin-polarised): 34 s on 16 vCPUs (AMD EPYC).", "r²SCAN single point with independent-particle optics (16 atoms, 196 k-points, 135 bands, k·p interpolation between the k-points, spin-polarised): 78 s on 16 vCPUs (AMD EPYC).", "r²SCAN single point with independent-particle optics (16 atoms, 196 k-points, 1 k-point for the optics, 34 empty bands, spin-polarised): 50 s on 16 vCPUs (AMD EPYC).", "Together these used 43 vCPU-minutes."]}}